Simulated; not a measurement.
{"material": "amorphous SiO₂/largely crystalline HfO₂ with an oxide layer of 50% Ba and 50% V", "family": "dipole layers between amorphous silica and largely crystalline hafnia", "design": {"dopant": "Ba", "codopant": "V", "share": 50}, "added_cations_1e14_per_cm2": {"Ba": 3.63, "V": 3.63}, "method": "Learned potentials made this structure. NEP89 quenched the two films, and PET-MAD relaxed them, and then, with every mass set to 25 u, melted the middle of the stack at 5000 K, held it at 3200 K for 4.5 ps, cooled it to 1400 K in 9 ps and then to 100 K, and relaxed it. r²SCAN at 500 eV (PAW, Γ point, dipole correction) then relaxed it for up to 12 steps, towards 0.12 eV/Å. Atoms tagged 0 stayed where the potentials put them, and those tagged 2 moved as one body. The undoped stacks' and crystalline oxides' values were calculated beforehand in the DFT code, with the same PAW files. A threshold shift is the vacuum step of a blank, which is the same stack with a layer of HfO₂, less this stack's.", "check_against_measurements": "This method missed its check: for six elements, differences between mean shifts were 0.32 V off, where 0.25 was allowed and predicting no change gives 0.44. That supports a large change's direction, and not its size. The other quantities are unchecked. No measured shift was compared for Ba. No measured shift was compared for V.", "limits": "There is no silicon channel, gate metal or fixed charge, and the layer was put at the interface by hand. The potentials have no explicit long-range electrostatics. PET-MAD's energies favour large dipoles more than r²SCAN's do, so it probably exaggerates differences between layers. The slab's free faces can set its gap. The melt's height is fixed by an assumed volume for each oxide, which the added thickness mostly repeats.", "note": "This is one small glass. Its step scatters from glass to glass by 0.6 to 1.2 V, depending on the layer, so only the mean of many is a prediction. A state's shares are as the DFT code divides it among the atoms, and another division would give other shares.", "zero_of_the_shifts": "The blank only adds HfO₂ to HfO₂, which should shift nothing, yet its vacuum step lies 0.26 ± 0.05 V from that of the stack with no layer, for an unknown cause. So the zero of these shifts is unsure by about that much, and those from the blank were mostly more negative than the measured ones.", "threshold_shift_of_all_cells_V": {"mean": -0.621, "standard_error": 0.083, "cells": 127, "mean_from_the_stack_with_no_layer": -0.362}, "r2SCAN": {"vacuum_step_hafnia_less_silica_eV": -1.18, "slab_gap_eV": 2.148, "highest_filled_state_shares": {"O": 0.95, "Si": 0.04, "Hf": 0.0, "Ba": 0.01, "V": 0.0}, "lowest_empty_state_shares": {"O": 0.26, "Si": 0.0, "Hf": 0.04, "Ba": 0.0, "V": 0.7}, "threshold_shift_V": -0.497, "largest_force_left_eV_per_angstrom": 0.101, "dopants": {"Ba": {"effective_coordination_number": 5.46, "oxygen_bond_angstrom": 2.72, "share_of_its_oxygens_on_Si": 0.5, "share_of_its_oxygens_on_Hf": 0.36}, "V": {"effective_coordination_number": 3.75, "oxygen_bond_angstrom": 1.715, "share_of_its_oxygens_on_Si": 0.06, "share_of_its_oxygens_on_Hf": 0.69}}, "Si_O_Si_bridges": 45, "oxygens_on_one_Si": 6, "O_O_bonds": 0}, "structure_from_the_learned_potentials": {"cell_angstrom": [10.5, 10.5, 30.0], "elements": "O O O O Si O O Si Si Si O O Si O O O O Si Si O O O O O Si Si O Si O O O O O Si Si Si O Si Si Si Si O O O O O O Si O O O O O O O O O O Si Si Si O O Si O O Si O O O Si O O O Hf O O Hf O O O Hf O O Hf O Hf Hf O O O O Hf Hf Hf O O O Hf Hf O O O O O O O Hf Hf Hf Hf O O Hf Hf O O O O Hf O O Hf Hf O Hf O Hf O O O Hf O O O O O O Hf O O O O O O Ba O O O O Ba O Ba Ba O O O O V O V V V O O O", "tags": "0100101111100111011011101001101010000000011100100110101000010000011011102121121212222122211211122112222222111111122211111211211212121212222212111111111111111111111111", "positions_angstrom": [[6.782, 2.084, 7.541], [8.606, 8.634, 10.894], [2.41, 1.189, 8.339], [6.141, 0.869, 5.302], [1.861, 4.457, 12.117], [6.708, 7.78, 6.57], [5.401, 7.571, 11.681], [8.864, 1.309, 11.947], [10.393, 5.008, 9.856], [5.724, 8.773, 12.687], [3.471, 4.835, 12.223], [4.824, 8.987, 5.423], [7.979, 6.825, 6.988], [4.999, 2.33, 12.1], [4.833, 6.18, 9.73], [1.352, 4.657, 10.561], [10.348, 5.186, 8.224], [2.377, 0.441, 9.77], [8.692, 7.331, 9.915], [9.706, 1.882, 7.944], [1.248, 1.04, 10.728], [2.284, 8.599, 19.36], [10.088, 6.614, 10.325], [5.014, 4.557, 7.739], [5.152, 0.968, 11.149], [10.426, 5.354, 6.608], [1.465, 5.712, 6.156], [1.174, 1.495, 12.318], [2.097, 9.363, 9.418], [2.702, 5.34, 8.434], [9.281, 4.114, 10.503], [10.083, 3.88, 6.052], [10.157, 2.111, 12.519], [9.359, 0.531, 8.778], [7.016, 2.098, 5.929], [4.957, 0.007, 6.03], [5.346, 5.989, 5.48], [6.513, 0.741, 8.399], [1.21, 9.049, 8.062], [5.143, 7.518, 6.09], [9.977, 2.309, 6.398], [7.44, 6.429, 10.423], [8.959, 10.391, 12.743], [2.017, 2.87, 12.507], [9.336, 6.486, 6.113], [7.905, 10.429, 8.417], [3.73, 0.497, 10.611], [2.366, 6.455, 7.307], [0.948, 1.643, 6.063], [5.732, 10.246, 12.012], [6.1, 1.214, 9.885], [7.331, 5.355, 7.178], [1.038, 5.437, 13.056], [8.602, 1.874, 5.589], [4.157, 3.636, 10.058], [1.222, 7.476, 7.852], [6.362, 3.542, 5.529], [3.753, 7.246, 6.953], [2.174, 0.802, 6.743], [5.93, 6.262, 10.903], [5.979, 4.816, 6.458], [10.334, 9.829, 8.337], [5.356, 10.391, 7.628], [4.13, 4.898, 9.055], [1.809, 9.721, 6.715], [5.949, 4.808, 11.656], [4.616, 3.87, 11.619], [3.577, 0.885, 5.922], [9.076, 0.987, 10.353], [7.613, 2.091, 12.664], [8.671, 8.827, 12.529], [8.545, 7.534, 8.308], [7.646, 5.564, 22.872], [7.848, 4.401, 17.936], [2.394, 6.683, 23.168], [2.475, 6.393, 21.09], [7.633, 3.892, 15.19], [9.396, 1.431, 23.17], [7.691, 7.068, 18.768], [7.644, 8.09, 22.68], [9.687, 3.953, 20.384], [4.144, 4.099, 24.268], [4.136, 2.843, 22.685], [5.894, 8.056, 24.631], [2.394, 1.434, 23.17], [4.15, 5.804, 19.309], [5.896, 6.682, 23.163], [4.144, 9.348, 24.266], [2.397, 5.249, 24.698], [4.024, 2.934, 19.379], [9.69, 7.896, 13.318], [0.641, 8.089, 22.682], [4.547, 2.642, 17.376], [4.287, 1.062, 20.317], [3.839, 4.468, 20.641], [5.898, 5.248, 24.692], [0.642, 2.84, 22.687], [5.205, 3.898, 14.403], [7.819, 7.837, 20.538], [5.895, 1.432, 23.168], [9.395, 2.804, 24.64], [2.392, 8.056, 24.638], [5.894, 10.496, 24.695], [2.396, 10.498, 24.696], [4.144, 0.317, 22.876], [7.644, 2.84, 22.684], [6.204, 4.427, 20.187], [6.055, 9.633, 18.371], [7.644, 3.128, 20.554], [0.609, 2.309, 20.447], [8.99, 0.248, 19.162], [2.38, 1.366, 21.029], [7.214, 8.602, 13.281], [0.644, 9.345, 24.267], [7.645, 9.344, 24.265], [9.395, 10.494, 24.696], [6.623, 6.361, 16.448], [2.936, 2.409, 16.516], [5.933, 7.065, 21.024], [6.315, 2.327, 14.272], [9.379, 6.635, 21.113], [7.645, 0.315, 22.878], [4.031, 7.753, 20.236], [6.094, 5.822, 18.416], [9.394, 8.053, 24.634], [0.5, 5.571, 20.528], [7.769, 2.002, 18.853], [7.646, 4.098, 24.265], [6.004, 1.731, 21.07], [9.394, 5.247, 24.694], [7.354, 9.716, 20.033], [0.645, 4.096, 24.271], [1.84, 4.001, 20.379], [5.894, 2.807, 24.636], [1.523, 0.286, 13.284], [0.645, 0.313, 22.877], [0.647, 5.562, 22.878], [2.393, 2.807, 24.642], [9.397, 6.681, 23.165], [4.136, 8.092, 22.682], [0.412, 8.88, 17.249], [4.144, 5.566, 22.877], [5.226, 4.494, 17.085], [6.419, 2.071, 16.375], [5.815, 9.325, 16.283], [1.657, 8.038, 12.735], [7.979, 10.038, 17.603], [0.514, 6.573, 18.822], [4.532, 8.673, 13.786], [0.25, 1.242, 18.837], [8.44, 8.05, 16.009], [9.903, 8.988, 19.774], [1.092, 0.974, 15.983], [8.972, 4.833, 12.831], [9.323, 2.43, 16.621], [4.9, 0.785, 18.346], [3.132, 9.729, 15.917], [6.751, 6.022, 13.954], [4.585, 9.789, 15.212], [4.704, 9.638, 20.239], [0.708, 8.307, 18.78], [7.879, 2.894, 17.196], [6.343, 5.113, 15.235], [4.995, 0.831, 14.54], [5.177, 7.83, 18.502], [9.281, 1.448, 21.021]]}, "structure_after_r2SCAN": {"cell_angstrom": [10.5, 10.5, 30.0], "elements": "O O O O Si O O Si Si Si O O Si O O O O Si Si O O O O O Si Si O Si O O O O O Si Si Si O Si Si Si Si O O O O O O Si O O O O O O O O O O Si Si Si O O Si O O Si O O O Si O O O Hf O O Hf O O O Hf O O Hf O Hf Hf O O O O Hf Hf Hf O O O Hf Hf O O O O O O O Hf Hf Hf Hf O O Hf Hf O O O O Hf O O Hf Hf O Hf O Hf O O O Hf O O O O O O Hf O O O O O O Ba O O O O Ba O Ba Ba O O O O V O V V V O O O", "tags": "0100101111100111011011101001101010000000011100100110101000010000011011102121121212222122211211122112222222111111122211111211211212121212222212111111111111111111111111", "positions_angstrom": [[6.782, 2.084, 7.541], [8.616, 8.587, 10.879], [2.41, 1.189, 8.339], [6.141, 0.869, 5.302], [1.896, 4.435, 12.113], [6.708, 7.78, 6.57], [5.508, 7.567, 11.619], [8.945, 1.285, 11.925], [10.414, 4.96, 9.842], [5.811, 8.756, 12.636], [3.498, 4.841, 12.211], [4.824, 8.987, 5.423], [7.979, 6.825, 6.988], [5.017, 2.303, 12.07], [4.836, 6.178, 9.724], [1.371, 4.631, 10.564], [10.348, 5.186, 8.224], [2.406, 0.424, 9.76], [8.71, 7.287, 9.903], [9.706, 1.882, 7.944], [1.293, 1.046, 10.717], [2.478, 8.508, 19.112], [10.089, 6.553, 10.33], [5.014, 4.557, 7.739], [5.174, 0.94, 11.125], [10.426, 5.354, 6.608], [1.465, 5.712, 6.156], [1.246, 1.476, 12.304], [2.106, 9.355, 9.407], [2.702, 5.34, 8.434], [9.319, 4.022, 10.452], [10.083, 3.88, 6.052], [10.228, 2.088, 12.517], [9.359, 0.531, 8.778], [7.016, 2.098, 5.929], [4.957, 0.007, 6.03], [5.346, 5.989, 5.48], [6.513, 0.741, 8.399], [1.21, 9.049, 8.062], [5.143, 7.518, 6.09], [9.977, 2.309, 6.398], [7.475, 6.349, 10.367], [9.068, 10.361, 12.706], [2.096, 2.848, 12.486], [9.336, 6.486, 6.113], [7.905, 10.429, 8.417], [3.763, 0.428, 10.601], [2.366, 6.455, 7.307], [0.948, 1.643, 6.063], [5.807, 10.232, 11.971], [6.109, 1.234, 9.871], [7.331, 5.355, 7.178], [1.068, 5.39, 13.068], [8.602, 1.874, 5.589], [4.136, 3.627, 10.051], [1.222, 7.476, 7.852], [6.362, 3.542, 5.529], [3.753, 7.246, 6.953], [2.174, 0.802, 6.743], [5.969, 6.224, 10.865], [5.979, 4.816, 6.458], [10.334, 9.829, 8.337], [5.356, 10.391, 7.628], [4.13, 4.898, 9.055], [1.809, 9.721, 6.715], [5.969, 4.762, 11.594], [4.624, 3.851, 11.605], [3.577, 0.885, 5.922], [9.129, 0.966, 10.344], [7.668, 2.049, 12.589], [8.746, 8.806, 12.502], [8.545, 7.534, 8.308], [7.847, 5.432, 22.642], [8.01, 4.35, 17.764], [2.595, 6.551, 22.938], [2.655, 6.286, 20.868], [7.674, 3.873, 15.022], [9.597, 1.3, 22.939], [7.863, 7.004, 18.534], [7.844, 7.958, 22.449], [9.885, 3.833, 20.166], [4.345, 3.968, 24.038], [4.337, 2.711, 22.455], [6.095, 7.924, 24.401], [2.594, 1.303, 22.94], [4.327, 5.693, 19.122], [6.097, 6.55, 22.933], [4.344, 9.217, 24.036], [2.598, 5.117, 24.468], [4.226, 2.823, 19.21], [9.759, 7.868, 13.29], [0.842, 7.958, 22.452], [4.698, 2.539, 17.218], [4.478, 0.95, 20.123], [4.036, 4.36, 20.454], [6.098, 5.116, 24.462], [0.843, 2.709, 22.457], [5.235, 3.86, 14.28], [8.024, 7.728, 20.316], [6.096, 1.3, 22.938], [9.596, 2.673, 24.41], [2.593, 7.925, 24.408], [6.095, 10.364, 24.465], [2.596, 10.366, 24.466], [4.345, 0.186, 22.646], [7.845, 2.708, 22.454], [6.376, 4.303, 20.017], [6.23, 9.528, 18.194], [7.842, 3.028, 20.343], [0.808, 2.202, 20.226], [9.165, 0.151, 18.968], [2.561, 1.241, 20.806], [7.288, 8.61, 13.259], [0.845, 9.213, 24.037], [7.846, 9.213, 24.035], [9.596, 10.363, 24.466], [6.689, 6.314, 16.282], [3.07, 2.359, 16.393], [6.137, 6.943, 20.783], [6.349, 2.288, 14.146], [9.583, 6.52, 20.879], [7.846, 0.183, 22.648], [4.204, 7.652, 20.025], [6.255, 5.735, 18.24], [9.594, 7.922, 24.404], [0.7, 5.458, 20.296], [7.962, 1.922, 18.634], [7.847, 3.966, 24.034], [6.21, 1.602, 20.845], [9.594, 5.116, 24.464], [7.557, 9.61, 19.847], [0.846, 3.965, 24.041], [2.035, 3.887, 20.155], [6.094, 2.676, 24.406], [1.609, 0.258, 13.253], [0.846, 0.182, 22.647], [0.847, 5.43, 22.648], [2.594, 2.675, 24.411], [9.597, 6.549, 22.935], [4.337, 7.96, 22.452], [0.617, 8.731, 16.972], [4.344, 5.434, 22.647], [5.387, 4.388, 16.94], [6.586, 1.993, 16.207], [5.956, 9.246, 16.134], [1.778, 7.98, 12.853], [8.157, 9.961, 17.409], [0.725, 6.458, 18.588], [4.6, 8.644, 13.715], [0.431, 1.135, 18.613], [8.588, 7.939, 15.886], [10.108, 8.873, 19.506], [1.204, 0.925, 15.893], [9.01, 4.808, 12.759], [9.477, 2.437, 16.394], [5.081, 0.681, 18.156], [3.234, 9.669, 15.88], [6.787, 5.996, 13.79], [4.672, 9.744, 15.146], [4.901, 9.523, 20.032], [0.911, 8.191, 18.518], [8.03, 2.852, 16.996], [6.38, 5.079, 15.073], [5.037, 0.799, 14.491], [5.342, 7.727, 18.306], [9.48, 1.324, 20.8]]}, "run_times": ["melt and quench of 2 cells with the learned potential PET-MAD, 64 runs (166 atoms): 2,913 to 5,235 s each on 4 vCPUs (AMD EPYC, Intel Xeon).", "r²SCAN relaxation, 128 runs (166 atoms): 122 to 1,188 s each on 16 vCPUs (AMD EPYC, Intel Xeon).", "HSE06 single point, 4 runs (166 atoms): 581 to 1,053 s each on 16 vCPUs (AMD EPYC)."]}